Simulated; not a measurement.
{"formula": "LaAc3N4", "space_group": "Cmmm", "property": "optical response and colour of a metal", "method": {"name": "r²SCAN", "program": "dft", "known_error": "In our tests on 21 metals, its reflectance near 633 nm missed the measured one by 4 percentage points in the median, but by 19 to 28 in copper, TiN and AuAl₂, and in an earlier test by 38 in VN."}, "notes": ["The spectrum is that of independent particles, without local fields or spin–orbit coupling. The free electrons' damping isn't calculated, but taken as 0.1 eV. The transitions between bands are smeared by 0.1 eV, and their lifetimes, which would smooth peaks and dips, are left out.", "A reflectance is a flat surface's at normal incidence, and the colour is that of its mirror reflection in daylight. They and ε are means over polarisations. The film is free-standing and has that mean ε, and the sunlight is AM1.5G. The sphere is far smaller than the wavelength, and a value for a range is a mean over photon energy.", "r²SCAN misplaces the f levels of La, so the transitions from or to them are unreliable."], "caution": "Some of these results are doubtful; see the notes after them.", "values": {"unscreened_plasma_energy_of_free_electrons_eV": null, "polarisation_of_plasmon_and_onset": "none, as they are those of the mean ε", "lowest_plasmon_eV": null, "interband_onset_eV": null, "reflectance_percent": {"450 nm": 21, "550 nm": 21, "633 nm": 22, "650 nm": 22}, "permittivity_at_633_nm": {"ε1": 6.2, "ε2": 3.3}, "interband_ε2": {"0.5 eV": 3.7, "0.75 eV": 5.3, "1 eV": 4.7, "1.25 eV": 4.2, "1.5 eV": 3.8, "2 eV": 3.2, "3 eV": 2.8, "5 eV": 5.3}, "colour_CIELAB": {"L*": 53, "a*": 1, "b*": 1, "C*": 1}, "sunlight_absorbed_by_an_opaque_piece_percent": 76, "daylight_through_a_10_nm_film_percent": 69, "width_of_hyperbolic_range_eV": 0.0, "absorption_of_a_small_sphere_in_water_um2_per_um3": {"400 to 700 nm": 7.5, "700 to 1350 nm": 4.6}, "mean_interband_ε2_from_800_to_2500_nm": 4.5}, "structure": {"cell": {"a": 7.75, "b": 10.954, "c": 3.874}, "sites": [["La", "2a", 0, 0, 0], ["Ac", "2b", 0.5, 0, 0], ["Ac", "4f", 0.25, 0.25, 0.5], ["N", "4h", 0.2448, 0, 0.5], ["N", "4i", 0, 0.2467, 0]], "relaxed_in": "r²SCAN", "starting_structure": "a calculated one from the Alexandria database"}, "ground_state": {"method": "r²SCAN", "program": "dft", "energy_above_hull_meV_per_atom": 19, "magnetic_order": "none"}, "notes_on_the_results": {"notes": ["In this method it is a semimetal, whose few free carriers depend on how the Fermi level is smeared. Their plasma energy comes out about 0.3 eV (0.3 along a, 0.2 along b and 0.3 along c), which is too rough to count as a value, and the plasmon gets none either.", "Up to 8 eV, the mean ε₂ of the transitions between bands has local peaks of 5.3 at 0.8 eV and 9.6 at 7.2 eV. It is already over 1 at 0.3 eV, the lowest energy that is looked at, so no onset is given.", "The absorption of a small sphere of it in water has no strong, clear peak between 0.5 and 5 eV, but rises to 22 μm² per μm³ by 5 eV. The sphere's plasmon needs ε₁ near −3.5 and a small ε₂.", "From 7.47 eV to 7.70 eV, ε₁ is negative for one polarisation and positive for another. But to count as hyperbolic it has to be larger in size than ε₂ in both, and no such range is 0.05 eV wide. Within that stretch it comes nearest at 7.57 eV, where ε is −0.81 + 9.0i along a, 0.75 + 8.5i along b and −0.55 + 8.9i along c.", "The remaining notes are on the crystal's structure and ground state.", "The ground state's bands, in r²SCAN, touch or overlap only slightly, and that functional can close a real gap.", "Spin–orbit coupling takes the ground state's density of states at the Fermi level from 0.03 to 0.07 per eV per atom."]}, "run_times": {"this_property": ["r²SCAN single point with independent-particle optics (8 atoms, 384 k-points, 96 empty bands, k·p interpolation between the k-points): 76 min on 4 vCPUs (Intel Xeon)."]}}